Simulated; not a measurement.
{"step": "CHOH* → HCO* + H*", "face": "NiSi(010)", "about": "Part of a network of reactions for the thermal atomic layer deposition of NiSi on itself. The slab was cut from the crystal at rev-vdW-DF2's lattice (a = 5.156, b = 3.364, c = 5.600 Å), and is 6.7 Å thick, with its lowest 40% of atoms held and Ni and Si outermost. In rev-vdW-DF2 its surface energy is 16% above that of the lowest face that was tried, (111), at chemical potentials midway between those of the film's equilibria with its two neighbouring solids. In rev-vdW-DF2's tests of this slab with Cl, CO and an adatom, a finer k-mesh than the energies' moved an energy of adsorption by up to 0.01 eV (0.9%), a wider cell (where the site was the same) by 0.05 eV (3.9%), and more held layers by 0.03 eV (2.3%), where the percentages are of those energies' mean size. Large adsorbates in the wide cell also shift the top atoms sideways, by up to 0.5 Å, which those tests don't cover. ", "method": "Plane-wave PAW DFT in our DFT code. rev-vdW-DF2 made the structures and vibrations, from starts that learned potentials proposed, and r²SCAN+rVV10, optB88-vdW and RPBE are single points on those structures. optB88-vdW is close kin to rev-vdW-DF2, so their agreement shows little, and RPBE has no dispersion, so it binds large fragments too weakly. A star marks what is adsorbed. Each fragment is alone in its cell on a clean face, where a film that grows is crowded and rough. Energies are electronic, with no zero-point energy unless they say so. The slab is Ni40Si40, with its lowest 32 atoms held, in a cell of 1.16 nm² by 22.5 Å, with a dipole correction. Its k-mesh is 2×2 shifted for structures and 3×3 shifted for energies, which are extrapolated from a Gaussian smearing of 0.2 eV. Each energy had a search for lower electronic states. rev-vdW-DF2's also tested for a magnet, and the other methods have spin only where it found one. Wavenumbers are with the slab held still, so by the reduced mass the stretch of a bond to one of its atoms is too low, by up to about half where that atom is much the lighter. Reactants and products are each at their lowest found, and apart, from runs that aren't among those timed here. Atoms count as bonded within 1.22 times the sum of their covalent radii plus 0.1 Å, and hollows of different stacking aren't told apart.", "search": "The learned potential PET-MAD began 18 scans and 40 guesses with the bonds half made, and refined the lowest, which it also tried at 24 other places. Another learned potential climbed from 32 copies of the lowest tops. DFT tried 2 of the lowest paths, and a lower one may exist. Moves between sites and conformers are taken to be faster than the step. One calculator jumped between all these structures, which is the likely cause of any warning on its trajectory's energy.", "known_errors": ["Against 15 barriers of small molecules on Ru, Rh, Ir and NiAl, derived from measurements (three are those of functionals that match molecular beams, one of them RPBE), the mean absolute error was 0.41 eV (46% of the mean size) in rev-vdW-DF2, 0.50 (55%) in r²SCAN+rVV10, 0.35 (39%) in optB88-vdW and 0.16 (18%) in RPBE. On average rev-vdW-DF2 put the 7 from the gas 0.56 eV (77%) too low, the 5 splittings on the surface 0.29 eV (31%) too low and the 3 recombinations 0.28 eV (22%) too high. In rev-vdW-DF2, 29 differences between them of over 0.2 eV (0.87 on average) were 58% off, and 86% had the right sign. So rev-vdW-DF2 missed our pass mark (0.2 eV and 25%, with differences under 50% off and 85% right in sign). RPBE met it. Trends between faces are barely tested. No measured case had a halogen, a precursor or a large ligand, or was on Mo or a silicide.", "A random 162 steps were searched again on PET-MAD alone, about three times as hard and from another seed. In rev-vdW-DF2 its top was over 0.1 eV lower (about 14% of a typical barrier) in 24, and that much higher in 11. Only 10 of the lower ones were converged saddles that lead to the products, and those were at most 0.5 eV lower.", "As a test of the program alone, VASP made r²SCAN+rVV10 single points on the same structures for 1099 steps of smaller fragments without spin. Its barriers differed from our DFT code's by a mean 0.004 eV (0.6% of their mean size), and by at most 0.03."], "outcome": "The top is a saddle that was converged on DFT's forces, with a negative curvature along its mode. DFT relaxations from its two sides gave the structures before and after it. Those could stop at 0.05 eV/Å, so either may be a shelf and no true minimum.", "top_above_the_reactants_eV": {"rev-vdW-DF2": 0.57, "r²SCAN+rVV10": 0.64, "optB88-vdW": 0.62, "RPBE": 0.7, "range": "0.13 eV, 21% of their mean size (0.07 eV without RPBE)"}, "reaction_energy_eV": {"rev-vdW-DF2": -0.75, "r²SCAN+rVV10": -0.89, "optB88-vdW": -0.79, "RPBE": -0.68, "range": "0.21 eV, 27% of their mean size (0.14 eV without RPBE)", "signs": "agree"}, "rates": {"about": "By transition-state theory, at kT/h over the highest in free energy of the top and the two sides, with no tunnelling, diffusion or count of equivalent paths. Where two fragments meet, a constant is per site, and is to be multiplied by both coverages. The adsorbate's atoms vibrate harmonically on a rigid slab, with imaginary modes and those under 50 cm⁻¹ raised to that, which understates the entropy of what is loosely bound.", "°C": [200, 300, 400], "forward": {"rev-vdW-DF2_zero_point_change_to_the_top_eV": -0.22, "rev-vdW-DF2_prefactor_over_the_top_at_300_°C_per_s": "7.5e+12", "log10_rate_constant_per_s": {"rev-vdW-DF2": [9.1, 9.8, 10.3], "r²SCAN+rVV10": [8.3, 9.1, 9.8], "optB88-vdW": [8.5, 9.3, 9.9], "RPBE": [7.7, 8.6, 9.3], "range": [1.4, 1.2, 1.0], "range_without_RPBE": [0.8, 0.7, 0.5]}}, "backward": {"rev-vdW-DF2_zero_point_change_to_the_top_eV": -0.11, "rev-vdW-DF2_prefactor_over_the_top_at_300_°C_per_s": "7.6e+12", "log10_rate_constant_per_s": {"rev-vdW-DF2": [-0.1, 2.2, 3.8], "r²SCAN+rVV10": [-2.3, 0.4, 2.3], "optB88-vdW": [-1.0, 1.4, 3.2], "RPBE": [-0.7, 1.7, 3.4], "range": [2.2, 1.8, 1.5], "range_without_RPBE": [2.2, 1.8, 1.5]}}}, "in_rev-vdW-DF2": {"apart": {"CHOH*": "C to 2 Si; O to 1 Ni", "HCO*": "C to 1 Ni and 1 Si; O to 1 Si", "H*": "H to 1 Si"}, "along_the_path": {"before": {"eV_against_the_top_on_the_structures_mesh": -0.38, "parting_O3–H4_Å": 1.0, "bonded": "C to 1 Ni and 2 Si; O to 1 Si"}, "top": {"eV_against_the_top_on_the_structures_mesh": 0.0, "parting_O3–H4_Å": 1.39, "bonded": "C to 1 Ni and 2 Si; O to 1 Si; H to 1 Ni"}, "after": {"eV_against_the_top_on_the_structures_mesh": -0.71, "parting_O3–H4_Å": 2.54, "bonded": "C to 1 Ni and 2 Si; O to 1 Si; H to 2 Ni"}}, "at_the_top": {"bonds_to_the_slab_Å": {"C1–Si(s)": [1.92, 2.26], "C1–Ni(s)": [2.11], "O3–Si(s)": [1.74], "H4–Ni(s)": [1.73]}, "own_bonds_Å": {"C1–H2": 1.1, "C1–O3": 1.5}, "bader_charge_e": -1.45, "bader_charges_e": {"C1": -0.53, "H2": 0.07, "O3": -1.17, "H4": 0.18}, "work_function_eV": {"clean": 5.01, "with_it": 4.93}, "d_band_centre_of_the_bonded_atoms_when_clean_eV": -1.77, "largest_move_of_a_slab_atom_Å": 0.21, "wavenumbers_cm-1": "1100i 264 286 374 494 544 752 775 812 850 1147 2979", "structure_Å": "C1 0.00 0.00 1.08; H2 0.28 0.43 2.05; O3 -0.45 -1.41 1.31; H4 -1.74 -1.67 0.89; Si(s) 0.56 -1.89 -0.03; Si(s) -1.34 0.85 0.00; Ni(s) 1.80 -0.03 -0.02; Ni(s) -2.86 -2.62 -0.03"}}, "run_times": ["a search for a fragment's poses with the learned potential PET-MAD (84 atoms): 184 s on 16 vCPUs (AMD EPYC).", "a search for a step's saddles with the learned potential PET-MAD (84 atoms): 964 s on 16 vCPUs (Intel Xeon).", "rev-vdW-DF2 search for a saddle and its ends in our DFT code, with the learned potential PET-MAD choosing the steps (84 atoms): 810 s on 16 vCPUs (Intel Xeon).", "rev-vdW-DF2 relaxation of a slab in our DFT code (80 atoms): 40 s on 16 vCPUs (Intel Xeon).", "rev-vdW-DF2 single point on a slab in our DFT code, with a search for lower electronic states, 3 runs (80 to 84 atoms): 25 to 288 s each on 16 vCPUs (AMD EPYC, Intel Xeon).", "r²SCAN+rVV10 single point on a slab in our DFT code, with a search for lower electronic states, 2 runs (80 to 84 atoms): 243 to 247 s each on 16 vCPUs (AMD EPYC, Intel Xeon).", "optB88-vdW single point on a slab in our DFT code, with a search for lower electronic states, 2 runs (80 to 84 atoms): 48 to 49 s each on 16 vCPUs (AMD EPYC, Intel Xeon).", "RPBE single point on a slab in our DFT code, with a search for lower electronic states, 2 runs (80 to 84 atoms): 28 to 37 s each on 16 vCPUs (AMD EPYC).", "searches for saddles and their ends with a learned potential, and not DFT (84 atoms): 16 s on one shared H100.", "rev-vdW-DF2 force constants of an adsorbate by finite differences in our DFT code (84 atoms): 407 s on 16 vCPUs (AMD EPYC)."]}